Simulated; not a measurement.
{"formula": "Zr6MoIn", "space_group": "R-3", "property": "electric field gradients and quadrupole couplings", "method": {"name": "r²SCAN", "program": "dft", "known_error": "In our tests on 74 crystals, 83 quadrupole couplings of various elements lay typically 10% from the measured ones, and within 25% four times in five, though small ones can be far off."}, "notes": ["The gradients are for atoms at rest. Vzz is the tensor's principal value of largest size. A coupling is the size of eQVzz/h, for the isotope's tabulated quadrupole moment Q (Stone, IAEA, INDC(NDS)-0833, 2021).", "Spin–orbit coupling is left out, which can move the gradients at and beside In. In our tests it moved some heavy elements' by next to nothing, and Bi's in Bi₂Se₃ by over half."], "caution": "Some of these results are doubtful; see the notes after them.", "values": {"sites": {"Zr": {"Vzz_1e21_V_per_m2": 9.58, "asymmetry": 0.71, "isotope": "91Zr", "quadrupole_coupling_size_MHz": 40.8, "highest_NQR_line_MHz": 11.3}, "Mo": {"Vzz_1e21_V_per_m2": 3.48, "asymmetry": 0.0, "isotope": "95Mo", "quadrupole_coupling_size_MHz": 1.85, "highest_NQR_line_MHz": 0.555}, "In": {"Vzz_1e21_V_per_m2": -0.23, "asymmetry": 0.0, "Vzz_axis": "along c", "isotope": "115In", "quadrupole_coupling_size_MHz": 4.26, "highest_NQR_line_MHz": 0.711}}}, "structure": {"cell": {"a": 8.184, "c": 9.086}, "sites": [["Zr", "18f", 0.0176, 0.2404, 0.2244], ["Mo", "3a", 0, 0, 0], ["In", "3b", 0, 0, 0.5]], "relaxed_in": "r²SCAN", "starting_structure": "a calculated one from the Alexandria database"}, "ground_state": {"method": "r²SCAN", "program": "dft", "energy_above_hull_meV_per_atom": 104, "magnetic_order": "none"}, "notes_on_the_results": {"notes": ["At In, a coarser mesh of k-points changes the gradient by 5%.", "By Löwdin's projections, In's p orbital along the axis of Vzz holds 0.91 electrons, and the two across it 0.94 each on average. These counts move charge from anions to cations, so they compare only between sites with like neighbours, and to about 0.03 electron. In our tests an imbalance of under 0.2 electron followed the gradient poorly.", "At Zr and Mo, a coarser mesh of k-points may change the gradient by up to a quarter, or by 0.04 × 10²¹ V/m² where it is small."]}, "run_times": {"this_property": ["r²SCAN single point with electric field gradients, 2 runs (8 atoms): 10 s (1,088 k-points) and 20 s (2,200 k-points) on 16 vCPUs (Intel Xeon).", "r²SCAN single point (8 atoms, 540 k-points): 44 s on 4 vCPUs (Intel Xeon).", "Together these used 11 vCPU-minutes."]}}